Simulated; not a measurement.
{"formula": "Rb4SeS", "space_group": "P4/mmm", "property": "spin–orbit splittings at the band edges", "method": {"name": "r²SCAN with spin–orbit coupling", "program": "dft", "known_error": "In our tests on 11 semiconductors with no atom heavier than tellurium, r²SCAN's split-off energies were typically 5% under the measured ones (in Carrier and Wei, arXiv:cond-mat/0403409), while its gaps are usually too narrow, and its spin splittings have had only one test against measurement (Sakano et al., arXiv:1205.3005)."}, "notes": ["The bands, and so the gap, were made self-consistent with spin–orbit coupling, with no atom moved.", "The crystal has an inversion, which with time reversal keeps every level twofold, so no band's spins are split.", "The remaining notes are on the crystal's structure and ground state.", "The gap in r²SCAN+rVV10 is typically 20 to 30% too narrow, by our tests."], "structure": {"cell": {"a": 5.541, "c": 7.855}, "sites": [["Rb", "4i", 0, 0.5, 0.2573], ["Se", "1a", 0, 0, 0], ["S", "1d", 0.5, 0.5, 0.5]], "relaxed_in": "r²SCAN+rVV10", "starting_structure": "a calculated one from the Open Quantum Materials Database"}, "values": {"r²SCAN_gap_without_the_coupling_eV": 2.3, "r²SCAN_gap_with_the_coupling_eV": 2.26, "valence_top_at": "Γ", "conduction_bottom_at": "Γ", "valence_spin_splitting_meV": 0, "valence_spin_splitting_coefficient_α_eV_Å": 0, "conduction_spin_splitting_meV": 0, "conduction_spin_splitting_coefficient_α_eV_Å": 0}, "ground_state": {"method": "r²SCAN+rVV10", "program": "dft", "energy_above_hull_meV_per_atom": 4, "magnetic_order": "none"}, "notes_on_the_results": {"notes": ["Without the coupling, neither edge is a threefold level that lies clear of the other bands, so no split-off energy is given."]}, "run_times": {"this_property": ["r²SCAN single point, 2 runs (6 atoms): 4 s (36 k-points) and 6 s (150 k-points) on 4 vCPUs (Intel Xeon).", "r²SCAN single point with band energies, 2 runs (6 atoms, 36 k-points): 6 s (bands at 20 k-points) and 8 s (bands at 46 k-points) on 4 vCPUs (Intel Xeon).", "r²SCAN+SOC single point with band energies (6 atoms, 36 k-points, with a search for the band edges over many further k-points): 9 s on 16 vCPUs (Intel Xeon).", "Together these used 4.0 vCPU-minutes."]}}